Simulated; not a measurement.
{"formula": "Sr2CaRh4Sb3", "space_group": "P-4m2", "property": "relaxed structure and formation energy", "method": {"name": "r²SCAN", "program": "dft", "known_error": "On compounds other than oxides and halides in our tests, it missed measured formation enthalpies by 0.06 eV per atom and volumes by 1.6% on average. Its competing phases and elements may have used any of our builds. Put on one zero, their energies agreed within 0.13 meV per atom in nine of ten, but about one magnetic run in fifty ended in another state."}, "notes": ["A learned potential took the relaxation's first steps, and DFT finished it. No distortion of lower symmetry was looked for, except any that an order of spins or orbitals brings, so the crystal may be unstable against one.", "The values with spin–orbit coupling rest on a further run, with no atom moved. All the others leave it out.", "The hull is built from a list of measured and predicted phases of these elements, in the same method. Most of those were relaxed by a learned potential and then loosely by DFT, which in a few left the potential's cell as it was.", "In our tests the cohesive energies of 22 transition metals missed by 0.4 eV per atom on average, and a compound carries its elements' errors in proportion.", "The states at the Fermi level are averaged over about 0.1 eV.", "A label such as Rh1 counts that element's sites, in the structure's order.", "The formation energy is relative to fcc Sr (ferromagnetic in r²SCAN, unlike the real metal; the moments lower that metal by about 8 meV per Sr atom), fcc Ca, fcc Rh and rhombohedral Sb.", "Our list of phases has no other structure of this formula, so none was compared."], "values": {"formation_energy_eV_per_atom": -0.782, "energy_above_hull_meV_per_atom": 23, "cohesive_energy_eV_per_atom": 4.29, "band_gap_eV": 0.0, "states_at_fermi_level_per_eV_per_atom": 0.65, "unenhanced_sommerfeld_coefficient_mJ_per_K2_per_mol_of_atoms": 1.54, "density_g_per_cm3": 7.37, "volume_Å3_per_atom": 22.35, "magnetic_order": "none", "formation_energy_with_spin_orbit_eV_per_atom": -0.777, "band_gap_with_spin_orbit_eV": 0.0, "states_at_fermi_level_with_spin_orbit_per_eV_per_atom": 0.65, "dimensions_of_bonding": 3, "is_polar": false, "nearest_neighbours_Å": {"Rh–Sb": 2.58, "Ca–Rh": 2.76, "Sr–Rh": 3.4}, "neighbours": {"Sr": "8 Rh (4 at 3.40 and 4 at 3.52 Å), 6 Sb (4 at 3.40 and 2 at 3.67 Å) and 2 Ca at 3.67 Å [1 more Sb at 4.16 Å]", "Ca": "4 Rh at 2.76 Å, 4 Sb at 3.15 Å and 4 Sr at 3.67 Å [distorted cuboctahedron]", "Rh1 and Rh2": "4 Sb at 2.65 Å, 4 Rh at 3.15 Å and 4 Sr at 3.52 Å", "Rh3": "3 Sb (1 at 2.58 and 2 at 2.76 Å), 2 Ca at 2.76 Å and 4 Sr at 3.40 Å", "Sb1": "4 Rh at 2.76 Å, 4 Ca at 3.15 Å and 4 Sr at 3.67 Å [distorted cuboctahedron]", "Sb2": "5 Rh (1 at 2.58 and 4 at 2.65 Å) and 4 Sr at 3.40 Å"}, "lowest_mixture_of_other_formulas": [{"formula": "SrRhSb", "space_group": "P2_1/c", "share_of_atoms": 0.6, "formation_energy_eV_per_atom": -0.875, "structure_is_from": "Alexandria"}, {"formula": "Ca4Rh7Sb6", "space_group": "Im-3m", "share_of_atoms": 0.212, "formation_energy_eV_per_atom": -0.829, "structure_is_from": "Alexandria"}, {"formula": "Ca2Rh3Sb", "space_group": "R-3m", "share_of_atoms": 0.15, "formation_energy_eV_per_atom": -0.69, "structure_is_from": "Alexandria"}, {"formula": "Rh", "share_of_atoms": 0.037}], "energy_above_that_mixture_meV_per_atom": 23}, "structure": {"cell": {"a": 4.452, "c": 11.28}, "sites": [["Sr", "2g", 0, 0.5, 0.2584], ["Ca", "1a", 0, 0, 0], ["Rh", "1c", 0.5, 0.5, 0.5], ["Rh", "1d", 0, 0, 0.5], ["Rh", "2g", 0, 0.5, 0.8552], ["Sb", "1b", 0.5, 0.5, 0], ["Sb", "2g", 0, 0.5, 0.6268]], "relaxed_in": "r²SCAN", "before_relaxation": {"source": "a calculated one from the Alexandria database", "space_group": "P-4m2", "cell": {"a": 4.46, "c": 11.462}, "sites": [["Sr", "2g", 0, 0.5, 0.2586], ["Ca", "1a", 0, 0, 0], ["Rh", "1c", 0.5, 0.5, 0.5], ["Rh", "1d", 0, 0, 0.5], ["Rh", "2g", 0, 0.5, 0.8543], ["Sb", "1b", 0.5, 0.5, 0], ["Sb", "2g", 0, 0.5, 0.6272]]}}, "notes_on_the_results": {"notes": ["No lower state came from starting with parallel or opposed spins."]}, "run_times": {"relaxation_and_ground_state": ["The learned potential PET-MAD, first guess at the structure, which DFT may not use (10 atoms): 9 s on 4 vCPUs (AMD EPYC).", "r²SCAN single point, 8 runs: from 18 s (10 atoms, 144 k-points, light settings) to 56 s (20 atoms, 72 k-points, spin-polarised, light settings) on 4 vCPUs (AMD EPYC), summing to 4.1 min.", "r²SCAN single point, 2 runs (20 atoms, 72 k-points, spin-polarised, light settings): 30 to 32 s each on 16 vCPUs (AMD EPYC).", "r²SCAN relaxation (10 atoms, 196 k-points, 5 steps): 12 s on 16 vCPUs (AMD EPYC).", "r²SCAN single point with band energies (10 atoms, 196 k-points, bands at 121 k-points): 17 s on 16 vCPUs (AMD EPYC).", "r²SCAN single point with density of states (10 atoms, 147 k-points, 1,176-point k-mesh for the density of states): 18 s on 16 vCPUs (AMD EPYC).", "r²SCAN+SOC single point with density of states (10 atoms, 147 k-points, 1,176-point k-mesh for the density of states): 53 s on 16 vCPUs (AMD EPYC).", "Together these used 60 vCPU-minutes."]}}